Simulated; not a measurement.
{"formula": "Sc6CBi2", "space_group": "Fm-3m", "property": "electric field gradients and quadrupole couplings", "method": {"name": "r²SCAN", "program": "dft", "known_error": "In our tests on 74 crystals, none a known magnet or with a U, 83 quadrupole couplings lay typically 10% from the measured ones, but small ones can be far off, and in four salts with nearly degenerate d orbitals Fe's Mössbauer splittings were mostly 1.6 to 3 times too large."}, "notes": ["The gradients are for atoms at rest. Vzz is the tensor's principal value of largest size. A coupling is the size of eQVzz/h, for the isotope's tabulated quadrupole moment Q (Stone, IAEA, INDC(NDS)-0833, 2021).", "Spin–orbit coupling is left out, which can move the gradients at and beside Bi. In our tests it moved some heavy elements' by next to nothing, and Bi's in Bi₂Se₃ by over half.", "The gradients are those of the magnetic state, whose order, uneven filling of the orbitals or slight distortion can give a site a gradient or an asymmetry that the structure's symmetry forbids. Where it makes a site's atoms differ, the largest is given. An NQR line leaves out the hyperfine field of that order, which would split it.", "The remaining notes are on the crystal's structure and ground state.", "r²SCAN can give a metal moments that are too large, or that the real one lacks, and can choose the wrong order."], "structure": {"cell": {"a": 9.143}, "sites": [["Sc", "24e", 0.2488, 0, 0], ["C", "4a", 0, 0, 0], ["Bi", "8c", 0.25, 0.25, 0.25]], "relaxed_in": "r²SCAN", "starting_structure": "a calculated one from the Alexandria database"}, "values": {"sites": {"Sc": {"Vzz_1e21_V_per_m2": -8.19, "asymmetry": 0.0, "Vzz_axis": "along ⟨100⟩ (towards a neighbouring C)", "isotope": "45Sc", "quadrupole_coupling_size_MHz": 43.5, "highest_NQR_line_MHz": 9.33}, "C": {"Vzz_1e21_V_per_m2": 0.0}, "Bi": {"Vzz_1e21_V_per_m2": 0.0}}}, "ground_state": {"method": "r²SCAN", "program": "dft", "energy_above_hull_meV_per_atom": 68, "magnetic_order": "ferromagnetic"}, "notes_on_the_results": {"notes": ["Among the atoms of Sc, Vzz lies along 3 different directions."]}, "run_times": {"this_property": ["r²SCAN single point with electric field gradients, 2 runs (9 atoms, spin-polarised): 15 s (1,024 k-points) and 22 s (13×13×13 k-mesh) on 16 vCPUs (AMD EPYC)."]}}